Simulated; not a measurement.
{"subject": "A step of wet etching: the Si–F bond of Si(OH)₃–F, attacked in water by water, with 4 further water molecules", "context": "The molecule can be a dissolved product of etching. The etchant is met in rinses and every aqueous bath. Clusters and etchants are crossed systematically, so this needn't be a workable etch, and one step's rate isn't a film's etch rate.", "cluster_smiles": "O[Si:1](O)(O)[F:2]", "etchant_smiles": "[OH2:3]", "numbered_atoms": "1 is the centre, 2 leaves it, and 3 or an atom like it attacks. Protons on N, O, S and halogens are free to move, so the names are of the starting forms.", "total_charge": 0, "method": {"search": "A learned potential (OrbMol-v2), with a correction for the solvent that we fitted to DFT, searched at random for the complexes, intermediates and saddles, with protons passing directly or by way of the other molecules. It kept only paths on which the named etchant breaks the named bond, though a water may bind the centre too, and which leave the cluster's other bonds whole. So an attack by another of the molecules, on another bond or on a capping group may be faster. Most of that search ran on a quicker network that we taught to copy the potential, which then refined the lowest. All structures are closed shells, so no path by way of radicals, or of the solid's own electrons and holes, was searched.", "structures_and_vibrations": "B3LYP-D4 in PySCF, in a C-PCM continuum of water with SMD's radii (but at least 2 Å for metals), then converged the lowest candidates, followed each saddle downhill to both its ends by relaxations in short steps, and gave the vibrations, by differences of its forces. Its basis is def2-SVP on H to F, and def2-TZVP on heavier atoms without the main groups' f functions, with diffuse functions on N, chalcogens and halogens. Every structure, vibration and energy here is from DFT or beyond. ", "energies": "Final energies are single points by PySCF, in the def2-TZVPD basis with density fitting, in SMD's continuum of water at 25 °C, with SMD18's radii for Br and I and at least 2 Å for each metal. Elements past Kr have def2's scalar-relativistic core potentials, and there is no other relativity, no spin–orbit coupling and no counterpoise correction. The second continuum is C-PCM, with 1.2 times the van der Waals radii (1.32 Å for H, and at least 2.4 Å for metals) and no surface tensions. The values in a vacuum are on the same structures. There most ions with two or more negative charges don't bind their last electrons, which only the basis holds in. CCSD(T) is a composite estimate of its basis limit in a vacuum, with ωB97M-V's solvation energy added: Hartree–Fock in quadruple zeta, MP2's correlation extrapolated from triple and quadruple zeta (both by PySCF), and Psi4's DLPNO-CCSD(T) less its local MP2 in triple zeta, with its normal cut-offs, but for a tight one on pairs and looser ones on triples. The bases are jun-cc-pV(n+d)Z for H, B to F and Al to Cl, cc-pwCVnZ for the d block, and aug-cc-pwCVnZ less its highest diffuse shell for the heavier p block, with core potentials from Cu on. The d block's outer cores and the heavier p block's d shells are correlated, and other cores are frozen. On 14 small reactions of ours, the local approximation was 0.014 eV (0.6% of their mean size) from canonical CCSD(T) on average, and at most 0.04 eV (3%), and bound every complex a little too weakly.", "charges_and_bond_orders": "Charges, Wiberg's bond orders (both in intrinsic atomic orbitals) and frontier levels are ωB97M-V's in SMD. Atoms are numbered by their lines in that point's own structure, and angles are in degrees.", "free_energies": "A free energy adds to each method's energy the zero-point and thermal terms of a rigid rotor and harmonic oscillator, with Grimme's free-rotor entropy for soft modes, at 1 mol/L. Each state is the lowest arrangement that was found for it, with no symmetry number or entropy of conformers, so values are for one bond. Changes of conformer and of hydrogen bonds, the moves of protons away from an intermediate's centre or within the reactants' and products' complexes, and a metal's uptake of water are all taken to be fast.", "barriers_and_rates": "The barrier is the largest rise in free energy along the path, from the separate reactants, their complex, or any intermediate that is reached before that rise's top. B3LYP-D4, with estimated thermal terms, judges which minima off the path are so reached. But where such a minimum seemed deep enough to raise the barrier, and its way in lay within about 30 kJ/mol of that top, ωB97M-V at 25 °C settles it for all methods. Every method's barrier is along the path that is lowest by ωB97M-V, which needn't be its own lowest. Rates are Eyring's, with no tunnelling or recrossing. The continuum is that of pure water at 25 °C at every temperature, which is a rough stand-in for a hot or concentrated bath, and its own entropy is counted in the energy. Bringing molecules together costs a gas's entropy here, so a barrier from the separate reactants probably grows too fast with temperature, by roughly 15 kJ/mol in 100 K, and these rates give no reliable activation energy."}, "known_errors": "These calculations missed their check against measurements, in every method. On 31 measured rates of molecules in water, ωB97M-V's barriers are 13 kJ/mol (17%) off on average, which is over a hundredfold in rate. It orders 49 of 53 clearly different pairs of molecules' rates rightly, but its differences are about as far off as the measured ones are large. Against 19 etch rates of Si, Ge and their compounds, each taken as one site's barrier, it's 27 kJ/mol (30%) off, and orders only 16 of 21 clear pairs rightly, so it doesn't predict selectivities. Its 22 activation energies are 30 kJ/mol (51%) too low on average. No molecule tested an oxidation, fluoride's attack on Si, or any bond of Si or Ge but Si–O, and nothing tested HfO₂, ZrO₂, a low-k film or any III–V compound but AlN. In our own tests, three new searches in place of the one, with an earlier and less thorough way of following them up, moved 102 barriers by 4 kJ/mol (6%) on average, 13 of them by over 10, and by at most 26. Converging and vibrating the structures again in a triple-zeta basis on every atom moved 21 smaller cases' barriers by 1.2 kJ/mol (1.4%) on average, and by at most 4. The forces leave out the grid's response. Adding it, on a finer grid, moved 34 structures' free energies by 0.3 kJ/mol on average (0.4% of a typical barrier), and by at most 3.", "separate_reactants": {"about": "The zero of every level is the cluster alone at 1 mol/L, and the etchant together with its waters at 11.1 mol/L, which is pure water's 55.3 shared among such clusters, each in the continuum.", "cluster": {"centre": "Si2", "centre's_charge": 2.03, "centre's_neighbours": [{"atoms": "Si2–F5", "group": "F, which leaves", "length_ang": 1.612, "bond_order": 0.62, "charge": -0.59, "hydrogen_bonds_accepted": 0}, {"atoms": "Si2–O1", "group": "OH", "length_ang": 1.621, "bond_order": 0.77, "charge": -0.91, "hydrogen_bonds_accepted": 0, "angle_from_the_leaving_atom": 109}, {"atoms": "Si2–O3", "group": "OH", "length_ang": 1.624, "bond_order": 0.77, "charge": -0.92, "hydrogen_bonds_accepted": 0, "angle_from_the_leaving_atom": 107}, {"atoms": "Si2–O4", "group": "OH", "length_ang": 1.617, "bond_order": 0.77, "charge": -0.91, "hydrogen_bonds_accepted": 0, "angle_from_the_leaving_atom": 111}], "highest_filled_eV": -11.903, "lowest_empty_eV": 0.567}, "etchant_with_its_waters": {"molecules": "5 H₂O", "highest_filled_eV": -11.423, "imaginary_modes_counted_as_real_per_cm": ["6i"]}}, "mechanism": "associative: the centre takes a new group, and the bond breaks afterwards", "lowest_path_found": [{"point": "the reactants' complex", "molecules": "SiH₃O₃F + 5 H₂O", "free_energy_at_25_C_kJ_per_mol": {"ωB97M-V": 9.6, "PBE0-D3(BJ)": 3.8, "r²SCAN-D4": 0.7, "LC-ωPBE-D3(BJ)": 11.9, "CCSD(T)": 12.3, "ωB97M-V in C-PCM": 10.1}, "energy_without_thermal_terms_by_ωB97M-V_kJ_per_mol": -55.4, "centre": "Si2", "centre's_charge": 1.99, "centre's_neighbours": [{"atoms": "Si2–F5", "group": "F, which leaves", "length_ang": 1.612, "bond_order": 0.61, "charge": -0.59, "hydrogen_bonds_accepted": 0}, {"atoms": "Si2–O1", "group": "OH", "length_ang": 1.617, "bond_order": 0.79, "charge": -0.95, "hydrogen_bonds_accepted": 0, "angle_from_the_leaving_atom": 104}, {"atoms": "Si2–O3", "group": "OH", "length_ang": 1.63, "bond_order": 0.75, "charge": -0.92, "hydrogen_bonds_accepted": 1, "angle_from_the_leaving_atom": 108}, {"atoms": "Si2–O4", "group": "OH", "length_ang": 1.622, "bond_order": 0.78, "charge": -0.94, "hydrogen_bonds_accepted": 0, "angle_from_the_leaving_atom": 106}]}, {"point": "saddle 1", "what": "Between the two ends of its descents, Si2–O6 forms.", "unstable_mode_per_cm": "134i", "that_mode_mostly_changes": ["Si2–O6"], "free_energy_at_25_C_kJ_per_mol": {"ωB97M-V": 38.6, "PBE0-D3(BJ)": 43.3, "r²SCAN-D4": 35.6, "LC-ωPBE-D3(BJ)": 45.7, "CCSD(T)": 44.6, "ωB97M-V in C-PCM": 43.3}, "energy_without_thermal_terms_by_ωB97M-V_kJ_per_mol": -30.7, "centre": "Si2", "centre's_charge": 1.95, "centre's_neighbours": [{"atoms": "Si2–F5", "group": "F, which leaves", "length_ang": 1.647, "bond_order": 0.56, "charge": -0.62, "hydrogen_bonds_accepted": 0}, {"atoms": "Si2–O1", "group": "OH", "length_ang": 1.626, "bond_order": 0.78, "charge": -0.93, "hydrogen_bonds_accepted": 0, "angle_from_the_leaving_atom": 97}, {"atoms": "Si2–O3", "group": "OH", "length_ang": 1.66, "bond_order": 0.69, "charge": -0.89, "hydrogen_bonds_accepted": 1, "angle_from_the_leaving_atom": 99}, {"atoms": "Si2–O4", "group": "OH", "length_ang": 1.644, "bond_order": 0.74, "charge": -0.91, "hydrogen_bonds_accepted": 0, "angle_from_the_leaving_atom": 96}, {"atoms": "Si2–O6", "group": "OH₂", "length_ang": 2.302, "bond_order": 0.21, "charge": -0.76, "hydrogen_bonds_accepted": 0, "angle_from_the_leaving_atom": 176}]}, {"point": "intermediate 1", "what": "an adduct", "molecules": "SiH₅O₄F + 4 H₂O", "free_energy_at_25_C_kJ_per_mol": {"ωB97M-V": 30.7, "PBE0-D3(BJ)": 31.1, "r²SCAN-D4": 24.7, "LC-ωPBE-D3(BJ)": 31.9, "CCSD(T)": 36.1, "ωB97M-V in C-PCM": 33.4}, "energy_without_thermal_terms_by_ωB97M-V_kJ_per_mol": -40.0, "centre": "Si2", "centre's_charge": 1.93, "centre's_neighbours": [{"atoms": "Si2–F5", "group": "F, which leaves", "length_ang": 1.713, "bond_order": 0.51, "charge": -0.65, "hydrogen_bonds_accepted": 0}, {"atoms": "Si2–O1", "group": "OH", "length_ang": 1.665, "bond_order": 0.71, "charge": -0.92, "hydrogen_bonds_accepted": 0, "angle_from_the_leaving_atom": 93}, {"atoms": "Si2–O3", "group": "OH", "length_ang": 1.681, "bond_order": 0.67, "charge": -0.88, "hydrogen_bonds_accepted": 1, "angle_from_the_leaving_atom": 92}, {"atoms": "Si2–O4", "group": "OH", "length_ang": 1.666, "bond_order": 0.71, "charge": -0.93, "hydrogen_bonds_accepted": 0, "angle_from_the_leaving_atom": 93}, {"atoms": "Si2–O9", "group": "OH₂", "length_ang": 1.85, "bond_order": 0.42, "charge": -0.73, "hydrogen_bonds_accepted": 0, "angle_from_the_leaving_atom": 179}]}, {"point": "saddle 2", "what": "Between the two ends of its descents, H17 moves from O7 to O10.", "unstable_mode_per_cm": "498i", "that_mode_mostly_changes": ["O7–H17", "O10–H17"], "free_energy_at_25_C_kJ_per_mol": {"ωB97M-V": 40.8, "PBE0-D3(BJ)": 35.9, "r²SCAN-D4": 27.6, "LC-ωPBE-D3(BJ)": 38.4, "CCSD(T)": 49.7, "ωB97M-V in C-PCM": 44.7}, "energy_without_thermal_terms_by_ωB97M-V_kJ_per_mol": -23.4, "note": "By ωB97M-V, with the thermal terms, it lies under a neighbouring minimum, and so is no barrier from that side.", "centre": "Si2", "centre's_charge": 1.92, "centre's_neighbours": [{"atoms": "Si2–F5", "group": "F, which leaves", "length_ang": 1.728, "bond_order": 0.49, "charge": -0.66, "hydrogen_bonds_accepted": 0}, {"atoms": "Si2–O1", "group": "OH", "length_ang": 1.686, "bond_order": 0.67, "charge": -0.89, "hydrogen_bonds_accepted": 1, "angle_from_the_leaving_atom": 91}, {"atoms": "Si2–O3", "group": "OH", "length_ang": 1.671, "bond_order": 0.71, "charge": -0.92, "hydrogen_bonds_accepted": 0, "angle_from_the_leaving_atom": 92}, {"atoms": "Si2–O4", "group": "OH", "length_ang": 1.679, "bond_order": 0.67, "charge": -0.88, "hydrogen_bonds_accepted": 1, "angle_from_the_leaving_atom": 91}, {"atoms": "Si2–O7", "group": "OH", "length_ang": 1.799, "bond_order": 0.48, "charge": -0.8, "hydrogen_bonds_accepted": 1, "angle_from_the_leaving_atom": 178}], "other_changing_bonds": [{"atoms": "O7–H17", "length_ang": 1.235, "bond_order": 0.39}, {"atoms": "O10–H17", "length_ang": 1.18, "bond_order": 0.45}]}, {"point": "intermediate 2", "what": "an adduct", "molecules": "SiH₄O₄F⁻ + H₃O⁺ + 3 H₂O", "free_energy_at_25_C_kJ_per_mol": {"ωB97M-V": 48.6, "PBE0-D3(BJ)": 43.5, "r²SCAN-D4": 35.6, "LC-ωPBE-D3(BJ)": 46.5, "CCSD(T)": 57.9, "ωB97M-V in C-PCM": 54.1}, "energy_without_thermal_terms_by_ωB97M-V_kJ_per_mol": -22.6, "centre": "Si2", "centre's_charge": 1.92, "centre's_neighbours": [{"atoms": "Si2–F5", "group": "F, which leaves", "length_ang": 1.744, "bond_order": 0.48, "charge": -0.66, "hydrogen_bonds_accepted": 0}, {"atoms": "Si2–O1", "group": "OH", "length_ang": 1.692, "bond_order": 0.66, "charge": -0.89, "hydrogen_bonds_accepted": 1, "angle_from_the_leaving_atom": 90}, {"atoms": "Si2–O3", "group": "OH", "length_ang": 1.677, "bond_order": 0.71, "charge": -0.93, "hydrogen_bonds_accepted": 0, "angle_from_the_leaving_atom": 91}, {"atoms": "Si2–O4", "group": "OH", "length_ang": 1.684, "bond_order": 0.67, "charge": -0.88, "hydrogen_bonds_accepted": 1, "angle_from_the_leaving_atom": 90}, {"atoms": "Si2–O7", "group": "OH", "length_ang": 1.767, "bond_order": 0.52, "charge": -0.85, "hydrogen_bonds_accepted": 1, "angle_from_the_leaving_atom": 178}]}, {"point": "saddle 3", "what": "Between the two ends of its descents, Si2–F5 breaks.", "unstable_mode_per_cm": "181i", "that_mode_mostly_changes": ["Si2–F5"], "free_energy_at_25_C_kJ_per_mol": {"ωB97M-V": 73.6, "PBE0-D3(BJ)": 69.5, "r²SCAN-D4": 60.8, "LC-ωPBE-D3(BJ)": 72.4, "CCSD(T)": 88.7, "ωB97M-V in C-PCM": 83.9}, "energy_without_thermal_terms_by_ωB97M-V_kJ_per_mol": 4.4, "centre": "Si2", "centre's_charge": 1.92, "centre's_neighbours": [{"atoms": "Si2–F5", "group": "F, which leaves", "length_ang": 2.26, "bond_order": 0.2, "charge": -0.71, "hydrogen_bonds_accepted": 1}, {"atoms": "Si2–O1", "group": "OH", "length_ang": 1.663, "bond_order": 0.69, "charge": -0.88, "hydrogen_bonds_accepted": 1, "angle_from_the_leaving_atom": 80}, {"atoms": "Si2–O3", "group": "OH", "length_ang": 1.649, "bond_order": 0.74, "charge": -0.92, "hydrogen_bonds_accepted": 0, "angle_from_the_leaving_atom": 81}, {"atoms": "Si2–O4", "group": "OH", "length_ang": 1.658, "bond_order": 0.7, "charge": -0.88, "hydrogen_bonds_accepted": 1, "angle_from_the_leaving_atom": 80}, {"atoms": "Si2–O10", "group": "OH", "length_ang": 1.662, "bond_order": 0.69, "charge": -0.94, "hydrogen_bonds_accepted": 0, "angle_from_the_leaving_atom": 175}]}, {"point": "the products' complex", "molecules": "SiH₄O₄ + HF + 4 H₂O", "free_energy_at_25_C_kJ_per_mol": {"ωB97M-V": 29.8, "PBE0-D3(BJ)": 22.1, "r²SCAN-D4": 17.8, "LC-ωPBE-D3(BJ)": 28.4, "CCSD(T)": 37.8, "ωB97M-V in C-PCM": 35.7}, "energy_without_thermal_terms_by_ωB97M-V_kJ_per_mol": -27.6, "centre": "Si2", "centre's_charge": 1.94, "centre's_neighbours": [{"atoms": "Si2–F5", "group": "FH, which leaves", "length_ang": 4.272, "bond_order": 0, "charge": -0.56, "hydrogen_bonds_accepted": 2}, {"atoms": "Si2–O1", "group": "OH", "length_ang": 1.638, "bond_order": 0.74, "charge": -0.92, "hydrogen_bonds_accepted": 0}, {"atoms": "Si2–O3", "group": "OH", "length_ang": 1.634, "bond_order": 0.76, "charge": -0.94, "hydrogen_bonds_accepted": 0}, {"atoms": "Si2–O4", "group": "OH", "length_ang": 1.625, "bond_order": 0.77, "charge": -0.94, "hydrogen_bonds_accepted": 0}, {"atoms": "Si2–O9", "group": "OH", "length_ang": 1.649, "bond_order": 0.71, "charge": -0.91, "hydrogen_bonds_accepted": 1}]}], "barrier": {"at_25_C_kJ_per_mol": {"ωB97M-V": 73.6, "PBE0-D3(BJ)": 69.5, "r²SCAN-D4": 60.8, "LC-ωPBE-D3(BJ)": 72.4, "CCSD(T)": 88.7, "ωB97M-V in C-PCM": 83.9}, "range_over_the_methods_kJ_per_mol": 27.9, "that_range_as_percent_of_ωB97M-V's_barrier": 38, "by_ωB97M-V_it_runs": "from the separate reactants to saddle 3", "its_parts_by_ωB97M-V_kJ_per_mol": {"energy_in_a_vacuum": 5.2, "the_continuum": -0.9, "zero_point_energy": 13.7, "thermal_enthalpy": -7.1, "minus_T_times_entropy": 62.7}, "the_same_rise_by_the_structures'_B3LYP-D4_kJ_per_mol": 64.7}, "rates": [{"celsius": 25, "barrier_by_ωB97M-V_kJ_per_mol": 73.6, "log10_of_the_rate_per_second_in_pure_water": {"ωB97M-V": -0.1, "PBE0-D3(BJ)": 0.6, "r²SCAN-D4": 2.1, "LC-ωPBE-D3(BJ)": 0.1, "CCSD(T)": -2.7, "ωB97M-V in C-PCM": -1.9}}, {"celsius": 80, "barrier_by_ωB97M-V_kJ_per_mol": 85.4, "log10_of_the_rate_per_second_in_pure_water": {"ωB97M-V": 0.2, "PBE0-D3(BJ)": 0.8, "r²SCAN-D4": 2.1, "LC-ωPBE-D3(BJ)": 0.4, "CCSD(T)": -2.0, "ωB97M-V in C-PCM": -1.3}}, {"celsius": 160, "barrier_by_ωB97M-V_kJ_per_mol": 102.7, "log10_of_the_rate_per_second_in_pure_water": {"ωB97M-V": 0.6, "PBE0-D3(BJ)": 1.1, "r²SCAN-D4": 2.1, "LC-ωPBE-D3(BJ)": 0.7, "CCSD(T)": -1.3, "ωB97M-V in C-PCM": -0.7}}], "net_reaction": {"about": "That bond's reaction with the neutral reagent, between separate molecules in the continuum with no explicit water, each at 1 mol/L but for water, which is pure. Against eight measured equilibria, ωB97M-V's net reactions are 28 kJ/mol (109%) too favourable for the four in which HF replaces a borate's OH, and 6 (47%) off on average for the rest. Against the NBS tables (Wagman et al., J. Phys. Chem. Ref. Data 11, Suppl. 2, 1982), ωB97M-V in SMD hydrates a lone HF 14 kJ/mol (43%) too weakly, and a water 4 kJ/mol (16%) too strongly, which by itself makes the side with HF too high.", "smiles": "O + O[Si](O)(O)F >> F + O[Si](O)(O)O", "free_energy_at_25_C_kJ_per_mol": {"ωB97M-V": 34.2, "PBE0-D3(BJ)": 32.8, "r²SCAN-D4": 36.2, "LC-ωPBE-D3(BJ)": 33.0, "CCSD(T)": 35.1, "ωB97M-V in C-PCM": 31.8}, "energy_without_thermal_terms_by_ωB97M-V_kJ_per_mol": 40.0}, "other_saddles_or_held_points": {"about": "These are the structures' own B3LYP-D4 energies, with no thermal terms, above the reactants' complex. None is on the paths above.", "list": [{"between": ["the products' complex", "intermediate 1"], "is_a_saddle": true, "energy_kJ_per_mol": 82.9, "changing_bonds_ang": ["Si–F 2.31", "O–H 1.02", "O–H 1.54"]}]}, "starts_in_the_search": 9793, "series": ["Si–F, with OH or F on the centre, in which what changes is the number of F groups on the centre", "Si–F, with OH or OSiH₃ on the centre, in which what changes is the number of OSiH₃ groups on the centre", "Si(OH)₃–F with each etchant"], "structures_ang": {"the separate cluster": ["O -1.087 -1.129 0.441", "Si -0.142 0.113 -0.001", "O 1.451 -0.195 -0.054", "O -0.678 0.520 -1.471", "F -0.366 1.325 1.038", "H -0.945 -1.585 1.284", "H 1.980 -0.239 0.757", "H -0.212 1.190 -1.994"], "the reactants' complex": ["O -2.073 -1.064 -1.159", "Si -0.584 -0.941 -1.776", "O -0.099 0.615 -1.802", "O 0.521 -1.915 -1.098", "F -0.745 -1.452 -3.297", "O 1.976 -0.675 0.789", "O -0.888 2.322 0.238", "O -0.126 0.477 2.062", "O -2.202 -1.223 1.493", "O 2.454 1.082 -1.286", "H -2.170 -1.108 -0.164", "H 0.881 0.811 -1.718", "H 1.100 -1.547 -0.377", "H 1.282 -0.257 1.362", "H 2.582 -1.143 1.383", "H -1.849 2.455 0.239", "H -0.707 1.768 -0.555", "H -0.403 1.229 1.472", "H -0.024 0.853 2.950", "H -1.484 -0.619 1.807", "H -3.020 -0.865 1.870", "H 3.089 0.722 -1.924", "H 2.489 0.474 -0.511"], "saddle 1": ["O -0.877 -1.164 -0.983", "Si 0.163 -0.368 -1.947", "O 0.050 1.287 -1.971", "O 1.601 -1.050 -2.360", "F -0.587 -0.694 -3.377", "O 1.345 0.136 -0.037", "O -1.574 2.661 -0.165", "O -0.274 1.397 1.830", "O -0.888 -1.247 1.754", "O 1.692 -2.165 1.443", "H -0.816 -1.170 0.001", "H -0.247 1.651 -2.821", "H 2.341 -0.917 -1.752", "H 0.848 0.679 0.619", "H 1.581 -0.686 0.461", "H -2.487 2.363 -0.297", "H -1.048 2.181 -0.844", "H -0.824 1.945 1.211", "H 0.025 1.987 2.538", "H -0.774 -0.290 1.966", "H -1.715 -1.529 2.172", "H 1.721 -2.955 0.883", "H 0.743 -2.053 1.677"], "intermediate 1": ["O -0.053 2.683 1.344", "Si 0.939 1.350 1.231", "O 0.288 -0.171 1.527", "O 2.478 1.444 0.602", "F 1.489 1.503 2.846", "O -2.224 0.985 -0.910", "O 1.401 -0.655 -1.998", "O -1.767 -1.421 0.283", "O 0.365 1.219 -0.523", "O -0.454 -2.625 -1.795", "H -0.068 3.086 2.223", "H 0.411 -0.477 2.438", "H -2.449 0.897 -1.849", "H -2.277 0.071 -0.538", "H -0.971 -2.300 -1.017", "H 0.782 -1.430 -1.935", "H 2.243 -0.967 -1.631", "H -1.032 -1.007 0.805", "H 3.171 1.505 1.275", "H -0.628 1.185 -0.690", "H 0.791 0.491 -1.087", "H -2.332 -1.878 0.924", "H -0.104 -3.488 -1.527"], "saddle 2": ["O 0.087 -0.154 -2.345", "Si -0.977 0.720 -1.372", "O -1.288 2.321 -1.736", "O -1.592 -0.039 -0.006", "F -2.326 0.191 -2.314", "O 1.707 -2.052 -1.191", "O 0.389 1.274 -0.340", "O 0.939 -0.833 3.078", "O -1.393 0.480 2.653", "O 1.944 -0.240 0.721", "H -0.355 -0.587 -3.091", "H -2.023 2.444 -2.354", "H -2.410 -0.531 -0.169", "H 1.148 -1.410 -1.696", "H 2.503 -2.179 -1.729", "H 0.901 2.004 -0.719", "H 1.176 0.503 0.220", "H 0.729 -1.771 3.209", "H 0.060 -0.374 3.001", "H -1.291 1.434 2.791", "H -1.466 0.366 1.672", "H 1.956 -1.029 0.104", "H 1.581 -0.537 1.613"], "intermediate 2": ["O 0.059 -0.201 -2.308", "Si -0.980 0.746 -1.367", "O -1.284 2.328 -1.835", "O -1.651 0.048 0.011", "F -2.339 0.190 -2.308", "O 1.738 -2.002 -1.143", "O 0.359 1.306 -0.358", "O 0.949 -0.878 3.022", "O -1.369 0.448 2.670", "O 1.959 -0.237 0.740", "H -0.403 -0.655 -3.030", "H -2.010 2.409 -2.470", "H -2.476 -0.429 -0.159", "H 1.147 -1.390 -1.654", "H 2.533 -2.111 -1.688", "H 0.873 2.020 -0.760", "H 1.263 0.446 0.298", "H 0.741 -1.821 3.113", "H 0.068 -0.415 2.968", "H -1.260 1.395 2.844", "H -1.468 0.373 1.686", "H 1.973 -1.019 0.092", "H 1.578 -0.550 1.636"], "saddle 3": ["O 0.169 0.403 -1.659", "Si 1.597 0.514 -0.814", "O 2.616 1.707 -1.321", "O 1.615 0.154 0.804", "F 0.489 2.300 0.018", "O -1.942 -0.951 1.076", "O -1.648 -1.601 -1.390", "O -1.702 1.582 1.133", "O 0.268 -1.883 2.001", "O 2.363 -0.869 -1.326", "H -0.390 1.185 -1.517", "H 2.287 2.589 -1.086", "H 1.258 0.888 1.329", "H -1.834 0.082 1.118", "H -1.918 -1.218 0.086", "H 0.479 -2.755 1.632", "H -1.707 1.931 2.038", "H -0.838 1.896 0.720", "H -1.095 -1.362 1.487", "H -0.969 -0.916 -1.615", "H 0.874 -1.246 1.548", "H -2.400 -1.428 -1.978", "H 2.428 -1.001 -2.282"], "the products' complex": ["O -1.560 -3.143 -0.251", "Si -1.030 -1.601 -0.099", "O -0.868 -1.240 1.486", "O -2.169 -0.729 -0.861", "F 0.428 2.414 -0.172", "O -2.285 1.862 -0.130", "O 2.524 -1.236 0.768", "O 0.909 0.984 -2.002", "O 0.417 -1.371 -0.857", "O 0.966 0.732 1.928", "H -0.982 -3.859 0.053", "H -0.249 -0.508 1.731", "H -2.238 0.238 -0.635", "H -1.356 2.175 -0.123", "H -2.741 2.441 -0.761", "H 3.323 -0.899 0.335", "H 2.156 -0.473 1.270", "H 0.647 1.790 -1.018", "H 0.302 1.154 -2.741", "H 0.697 0.065 -1.671", "H 1.245 -1.413 -0.297", "H 1.062 1.180 2.782", "H 0.801 1.436 1.265"]}, "run_times": ["search by a learned potential (OrbMol-v2) plus a model of solvation, 2 runs (15 to 23 atoms): 538 to 1,315 s each on 16 vCPUs (AMD EPYC).", "convergence of saddles, with the descents to their ends, by B3LYP-D4 in C-PCM water, in PySCF, 5 runs (23 atoms): 279 to 529 s each on 8 vCPUs (AMD EPYC, Intel Xeon).", "relaxation of the lowest candidates by B3LYP-D4 in C-PCM water, in PySCF, 5 runs (23 atoms): 49 to 371 s each on 8 vCPUs (AMD EPYC, Intel Xeon).", "vibrations by B3LYP-D4 in C-PCM water, in PySCF, 8 runs (23 atoms): 346 to 614 s each on 16 vCPUs (AMD EPYC, Intel Xeon).", "def2-TZVPD single points in PySCF, in four functionals in SMD water, and in ωB97M-V also in C-PCM and a vacuum, 16 runs (2 to 23 atoms): 11 to 798 s each on 4 vCPUs (AMD EPYC, Intel Xeon).", "search by a learned potential (OrbMol-v2) plus a model of solvation, 4 runs (2 to 9 atoms): 10 to 208 s each on 4 vCPUs (AMD EPYC).", "relaxation of the lowest candidates by B3LYP-D4 in C-PCM water, in PySCF, 5 runs (2 to 15 atoms): 12 to 165 s each on 4 vCPUs (AMD EPYC).", "vibrations by B3LYP-D4 in C-PCM water, in PySCF, 5 runs (2 to 15 atoms): 7 to 242 s each on 4 vCPUs (AMD EPYC)."]}